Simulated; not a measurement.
{"formula": "Tl3YBi2Se6", "space_group": "C2/m", "property": "band gap", "method": {"name": "HSE06, without phonons or spin–orbit coupling, but for the values that name the coupling", "program": "dft", "known_error": "In our tests on 56 compounds of Tl, Pb or Bi, HSE06 without spin–orbit coupling missed the measured gap by 0.5 eV on average, and was usually too wide."}, "notes": ["The change that spin–orbit coupling makes to the gap is from HSE06 made self-consistent with it.", "In our tests on 16 gaps under 4 eV, HSE06 with the coupling was 0.2 eV narrower than measured on average, and it can be 1 eV narrower in an ionic crystal.", "Coordinates of k are in the reciprocal axes of the conventional cell.", "The remaining notes are on the crystal's structure and ground state.", "The ground state's two gaps alone don't show whether spin–orbit coupling has inverted the bands."], "structure": {"cell": {"a": 7.307, "b": 12.654, "c": 7.97, "beta": 107.79}, "sites": [["Tl", "2a", 0, 0, 0], ["Tl", "4g", 0, 0.3326, 0], ["Y", "2d", 0, 0.5, 0.5], ["Bi", "4h", 0, 0.1665, 0.5], ["Se", "4i", 0.2448, 0, 0.7134], ["Se", "8j", 0.2343, 0.3368, 0.7135]], "relaxed_in": "r²SCAN+rVV10", "starting_structure": "a calculated one from the Alexandria database"}, "values": {"band_gap_eV": 1.21, "gap_type": "indirect", "valence_top_at": "zone-boundary point k = (0, 0, 0.5)", "conduction_bottom_at": "zone-boundary point k = (0, 1, 0)", "least_direct_gap_eV": 1.62, "least_direct_gap_at": "zone-boundary point k = (0, 1, 0)", "band_gap_with_spin_orbit_eV": 0.77, "least_direct_gap_with_spin_orbit_eV": 1.16}, "ground_state": {"method": "r²SCAN+rVV10", "program": "dft", "energy_above_hull_meV_per_atom": 2, "band_gap_eV": 0.98, "band_gap_with_spin_orbit_eV": 0.56, "magnetic_order": "none"}, "run_times": {"this_property": ["HSE06 single point with band energies, 3 runs (12 atoms): from 14 s (18 k-points, bands at 5 k-points) to 40 s (3×3×3 k-mesh, bands at 6 k-points) on 16 vCPUs, summing to 93 s.", "HSE06+SOC single point with band energies (12 atoms, 3×3×3 k-mesh, bands at 2 k-points): 4.0 min on 32 vCPUs (Intel Xeon).", "Together these used 2.5 vCPU-hours."]}}